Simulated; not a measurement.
{"formula": "Mo2NiRh6", "space_group": "C2/m", "property": "relaxed structure and formation energy", "method": {"name": "r²SCAN", "program": "dft", "known_error": "On alloys and other crystals with few anions or none in our tests, it missed measured formation enthalpies by 0.05 eV per atom and volumes by 1.5% on average. Its competing phases and elements may have used any of our builds. Put on one zero, their energies agreed within 0.13 meV per atom in nine of ten, but about one magnetic run in fifty ended in another state."}, "notes": ["A learned potential took the relaxation's first steps, and DFT finished it. No distortion of lower symmetry was looked for, except any that an order of spins or orbitals brings, so the crystal may be unstable against one.", "The hull is built from a list of measured and predicted phases of these elements, in the same method. Most of those were relaxed by a learned potential and then loosely by DFT, which in a few left the potential's cell as it was.", "In our tests the cohesive energies of 22 transition metals missed by 0.4 eV per atom on average, and a compound carries its elements' errors in proportion.", "The states at the Fermi level are averaged over about 0.1 eV.", "A label such as Rh1 counts that element's sites, in the structure's order.", "The formation energy is relative to bcc Mo, ferromagnetic fcc Ni and fcc Rh.", "Our list of phases has no other structure of this formula, so none was compared."], "values": {"formation_energy_eV_per_atom": -0.156, "energy_above_hull_meV_per_atom": 77, "cohesive_energy_eV_per_atom": 5.55, "band_gap_eV": 0.0, "states_at_fermi_level_per_eV_per_atom": 0.95, "unenhanced_sommerfeld_coefficient_mJ_per_K2_per_mol_of_atoms": 2.24, "density_g_per_cm3": 11.68, "volume_Å3_per_atom": 13.71, "magnetic_order": "none", "dimensions_of_bonding": 3, "is_polar": false, "nearest_neighbours_Å": {"Mo–Rh": 2.61, "Ni–Rh": 2.61, "Rh–Rh": 2.66}, "neighbours": {"Mo": "10 Rh at 2.61 to 2.71 Å and 2 Ni at 2.70 Å [cuboctahedron]", "Ni": "8 Rh (2 at 2.61, 4 at 2.65 and 2 at 2.71 Å) and 4 Mo at 2.70 Å [cuboctahedron]", "Rh1": "1 Ni at 2.61 Å, 3 Mo (1 at 2.66 and 2 at 2.67 Å) and 8 Rh at 2.68 to 2.79 Å [cuboctahedron]", "Rh2": "9 Rh at 2.66 to 2.73 Å and 3 Mo (1 at 2.68 and 2 at 2.71 Å) [cuboctahedron]", "Rh3": "4 Mo (1 at 2.61, 1 at 2.68 and 2 at 2.69 Å), 3 Ni (2 at 2.65 and 1 at 2.71 Å) and 5 Rh (2 at 2.68, 2 at 2.69 and 1 at 2.73 Å) [cuboctahedron]"}, "shortest_distances_of_other_pairs_Å": {"Mo–Mo": 3.81, "Ni–Ni": 3.83}, "lowest_mixture_of_other_formulas": [{"formula": "MoRh3", "space_group": "P6_3/mmc", "share_of_atoms": 0.889, "formation_energy_eV_per_atom": -0.262, "structure_is_from": "the Materials Project"}, {"formula": "Ni", "share_of_atoms": 0.111}], "energy_above_that_mixture_meV_per_atom": 77}, "structure": {"cell": {"a": 8.437, "b": 3.827, "c": 8.016, "beta": 107.52}, "sites": [["Mo", "4i", 0.3308, 0, 0.7799], ["Ni", "2a", 0, 0, 0], ["Rh", "4i", 0.0001, 0, 0.6739], ["Rh", "4i", 0.3328, 0, 0.4459], ["Rh", "4i", 0.3364, 0, 0.1069]], "relaxed_in": "r²SCAN", "before_relaxation": {"source": "a calculated one from the Alexandria database", "space_group": "C2/m", "cell": {"a": 8.543, "b": 3.864, "c": 8.11, "beta": 107.58}, "sites": [["Mo", "4i", 0.331, 0, 0.7797], ["Ni", "2a", 0, 0, 0], ["Rh", "4i", 0.0002, 0, 0.6739], ["Rh", "4i", 0.3323, 0, 0.4452], ["Rh", "4i", 0.3363, 0, 0.1072]]}}, "notes_on_the_results": {"notes": ["No lower state came from starting with parallel or opposed spins. The first, coarse run had moments, which died in the relaxation."]}, "run_times": {"relaxation_and_ground_state": ["The learned potential PET-OMat, first guess at the structure, which DFT may not use (9 atoms): 9 s on 4 vCPUs (AMD EPYC).", "r²SCAN single point, 5 runs (9 atoms): from 16 s (288 k-points, light settings) to 23 s (320 k-points, light settings) on 4 vCPUs (Intel Xeon), summing to 99 s.", "r²SCAN single point, 17 runs: from 8 s (9 atoms, 288 k-points, spin-polarised, light settings) to 46 s (18 atoms, 160 k-points, spin-polarised, light settings) on 16 vCPUs, summing to 5.4 min.", "r²SCAN relaxation, 3 runs (9 atoms): from 32 s (768 k-points, 4 steps) to 53 s (300 k-points, spin-polarised, 6 steps) on 16 vCPUs (Intel Xeon), summing to 2.1 min.", "r²SCAN single point with band energies (9 atoms, 384 k-points, bands at 548 k-points): 14 s on 16 vCPUs (AMD EPYC).", "Together these used 2.2 vCPU-hours."]}}